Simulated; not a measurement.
{"formula": "BaPd5Sn3", "space_group": "Cmcm", "property": "optical response and colour of a metal", "method": {"name": "r²SCAN", "program": "dft", "known_error": "In our tests on 21 metals, its reflectance near 633 nm missed the measured one by 4 percentage points in the median, but by 19 to 28 in copper, TiN and AuAl₂, and in an earlier test by 38 in VN."}, "notes": ["The spectrum is that of independent particles, without local fields or spin–orbit coupling. The free electrons' damping isn't calculated, but taken as 0.1 eV. The transitions between bands are smeared by 0.1 eV, and their lifetimes, which would smooth peaks and dips, are left out.", "A reflectance is a flat surface's at normal incidence, and the colour is that of its mirror reflection in daylight. They and ε are means over polarisations. The film is free-standing and has that mean ε, and the sunlight is AM1.5G. The sphere is far smaller than the wavelength, and a value for a range is a mean over photon energy.", "The lowest plasmon is taken as the first energy at which ε₁ rises through zero with an ε₂ under 2, or under 5 if that zero is sharp. The strongest peak of energy loss can lie far higher. Over 8 eV ε₁ often grazes zero, so the plasmon can be many eV wide, and another zero could have counted. Its energy hasn't been tested against measurement."], "values": {"unscreened_plasma_energy_of_free_electrons_eV": 3.21, "least_unscreened_plasma_energy_over_polarisations_eV": 2.85, "polarisation_of_plasmon_and_onset": "along a", "lowest_plasmon_eV": 11.24, "interband_onset_eV": null, "reflectance_percent": {"450 nm": 50, "550 nm": 57, "633 nm": 59, "650 nm": 59}, "permittivity_at_633_nm": {"ε1": -6.1, "ε2": 15}, "interband_ε2": {"0.5 eV": 79, "0.75 eV": 55, "1 eV": 40, "1.25 eV": 30, "1.5 eV": 20, "2 eV": 14, "3 eV": 7.8, "5 eV": 5.5}, "plasmonic_quality_−ε1/ε2_at_633_nm": 0.41, "colour_CIELAB": {"L*": 80, "a*": 0, "b*": 6, "C*": 6}, "sunlight_absorbed_by_an_opaque_piece_percent": 38, "daylight_through_a_10_nm_film_percent": 33, "width_of_hyperbolic_range_eV": 0.0, "absorption_of_a_small_sphere_in_water_um2_per_um3": {"400 to 700 nm": 25, "700 to 1350 nm": 5.4}, "mean_interband_ε2_from_800_to_2500_nm": 43}, "structure": {"cell": {"a": 4.184, "b": 13.773, "c": 13.538}, "sites": [["Ba", "4c", 0, 0.1647, 0.25], ["Pd", "4a", 0, 0, 0], ["Pd", "8f", 0, 0.1924, 0.5702], ["Pd", "8f", 0, 0.4552, 0.1443], ["Sn", "4c", 0, 0.8937, 0.25], ["Sn", "8f", 0, 0.3778, 0.5372]], "relaxed_in": "r²SCAN", "starting_structure": "a calculated one from the Alexandria database"}, "ground_state": {"method": "r²SCAN", "program": "dft", "energy_above_hull_meV_per_atom": 1, "magnetic_order": "none"}, "notes_on_the_results": {"notes": ["The free electrons' plasma energy is 3.21 eV (3.8 along a, 2.8 along b and 2.9 along c). The plasmon is given for light polarised along a, where the crystal conducts best. That polarisation's ε₁ first rises through zero at 6.32 eV, but with an ε₂ of 3.3 that is too damped to count as a plasmon. With such a loss a zero counts only if its width is under a fifth of its energy, and this one's width is 4.25 eV. The lowest zero that is sharp, or has little loss, is the plasmon at 11.24 eV.", "For light polarised along a, the ε₂ of the transitions between bands is already over 1 at 0.3 eV, the lowest energy that is looked at, so no onset is given. A clear window, in which it stays under 1 just above the plasmon, is looked for only where the plasmon lies under 5 eV.", "At 633 nm, depending on the polarisation, it reflects 64% along a, 57% along b and 55% along c, a contrast of 9 points.", "The absorption of a small sphere of it in water has no strong, clear peak between 0.5 and 5 eV, but rises to 70 μm² per μm³ by 5 eV. The sphere's plasmon needs ε₁ near −3.5 and a small ε₂.", "From 3.69 eV to 5.25 eV, ε₁ is negative for one polarisation and positive for another, and that is the widest of several such stretches. But to count as hyperbolic it has to be larger in size than ε₂ in both, and no such range is 0.05 eV wide. Within that stretch it comes nearest at 4.78 eV, where ε is −0.63 + 5.2i along a, 0.84 + 6.8i along b and −0.09 + 6.0i along c."]}, "run_times": {"this_property": ["r²SCAN single point with independent-particle optics (18 atoms, 192 k-points, 314 bands, k·p interpolation between the k-points): 2.8 min on 16 vCPUs (AMD EPYC)."]}}